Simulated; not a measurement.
{"formula": "Ba3DyRu2O9", "space_group": "P6_3/mmc", "property": "Bader charges", "method": {"name": "r²SCAN, with Bader's analysis of the density", "program": "our DFT code", "known_error": "In our tests on ten compounds of lanthanides with 4f in the core, our DFT code's charge on the lanthanide was 0.03 to 0.08 e higher than VASP's, and no other element's differed by more."}, "notes": ["Sites are numbered by element in the order of the structure's list, and are given only where an element's atoms differ by 0.05 e or more.", "A Bader charge is not an oxidation state: in a salt it's usually smaller, and in an alloy it also counts how the atoms share the space.", "Our own script averages the atoms' charges, and gives any maximum of the density on a bond between two like atoms of a non-metal or metalloid to those atoms.", "The remaining notes are on the crystal's structure and ground state.", "Dy is calculated as trivalent, with its 4f electrons held in the core, so their moment and levels are left out. Its PAW file is pslibrary's, regenerated with an added f projector that was set by agreement with VASP.", "r²SCAN can choose the wrong magnetic order, or give one to a crystal that really has none."], "caution": "The crystal's structure or ground state is in some doubt; see the notes after the results.", "structure": {"cell": {"a": 5.911, "c": 14.463}, "sites": [["Ba", "2b", 0, 0, 0.25], ["Ba", "4f", "1/3", "2/3", 0.0982], ["Dy", "2a", 0, 0, 0], ["Ru", "4f", "1/3", "2/3", 0.6617], ["O", "6h", 0.5111, 0.0222, 0.25], ["O", "12k", 0.1758, 0.3516, 0.5886]], "relaxed_in": "r²SCAN", "starting_structure": "a measured one from the Crystallography Open Database"}, "values": {"mean_charges_e": {"Ba": 1.61, "Dy": 2.15, "Ru": 1.94, "O": -1.21}, "charges_of_unlike_sites_e": {"O1": -1.16, "O2": -1.23}, "mean_basin_volumes_Å3": {"Ba": 22.8, "Dy": 12.7, "Ru": 9.9, "O": 13.1}}, "ground_state": {"method": "r²SCAN", "program": "our DFT code", "energy_above_hull_meV_per_atom": 0, "magnetic_order_without_4f_moments": "antiferromagnetic"}, "notes_on_the_results": {"notes": ["The remaining notes are on the crystal's structure and ground state.", "Without a U, the gap in r²SCAN of a compound with moments on an open d shell can be several times too narrow.", "The ground state leaves out spin–orbit coupling, which is strong on Ru, and can change or remove the moments, and with them the order and any gap."]}, "run_times": {"this_property": ["Our DFT code, r²SCAN single point with Bader charges (30 atoms, 147 k-points, spin-polarised): 50 s on 16 vCPUs (AMD EPYC)."]}}